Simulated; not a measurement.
{"formula": "Y2IrP", "space_group": "Amm2", "property": "Mössbauer parameters", "of": {"nucleus": "193Ir"}, "method": {"name": "r²SCAN", "program": "dft", "known_error": "These runs use's own PAW data, which differ from the ground state's."}, "notes": ["Spin–orbit coupling is left out, which can move the gradients at and beside Ir. In our tests it moved some heavy elements' by next to nothing, and Bi's in Bi₂Se₃ by over half."], "structure": {"cell": {"a": 4.154, "b": 3.855, "c": 10.511}, "sites": [["Y", "2a", 0, 0, 0], ["Y", "2b", 0.5, 0, 0.2782], ["Ir", "2a", 0, 0, 0.7225], ["P", "2b", 0.5, 0, 0.5614]], "relaxed_in": "r²SCAN", "starting_structure": "a calculated one from the Alexandria database"}, "values": {"sites": {"Ir": {"isomer_shift_mm_per_s": 1.64, "quadrupole_splitting_mm_per_s": 4.5, "Vzz_1e21_V_per_m2": 29.1, "asymmetry": 0.14, "Vzz_axis": "along b"}}}, "ground_state": {"method": "r²SCAN", "program": "dft", "energy_above_hull_meV_per_atom": 104, "magnetic_order": "none"}, "notes_on_the_results": {"notes": ["The parameters are for atoms at rest. Velocities are for the γ ray of 73 keV. The splitting has the sign of eQVzz, for the ground level's tabulated quadrupole moment Q of +751 mb (Stone, IAEA, INDC(NDS)-0833, 2021).", "By Löwdin's projections in the DFT code, Ir's d orbitals hold 8.17 electrons, and dxy + dx²−y² − (dxz + dyz)/2 − dz² is −0.09, with z along the axis of Vzz. These counts move charge from anions to cations, so they compare only between sites with like neighbours, and to about 0.03 electron. A positive imbalance makes Vzz more positive, but uneven p orbitals, which aren't counted, often outweigh it.", "The isomer shift is against Ir metal, from the density at the nucleus by a straight line that is fitted to the measured shifts of 7 sites. So few sites make the known error itself unsure, and five of them are complex ions, which we calculated in salts of our own choice."]}, "run_times": {"this_property": ["r²SCAN single point with electric field gradients (4 atoms, 12,160 k-points): 99 s on 4 vCPUs (Intel Xeon).", "r²SCAN single point with electric field gradients on a coarser k-mesh as a check (4 atoms, 4,860 k-points): 2.1 min on 4 vCPUs (Intel Xeon).", "r²SCAN single point (4 atoms, 2,560 k-points): 26 s on 4 vCPUs (AMD EPYC).", "Together these used 17 vCPU-minutes."]}}